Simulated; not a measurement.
{"formula": "CsKMnBr4", "space_group": "P2_1/m", "property": "magnetic ordering temperature, exchange couplings and magnons", "method": {"name": "r²SCAN+U+rVV10 (U = 1.7 eV on Mn) fit to collinear orders' energies, with a classical Monte Carlo", "program": "The DFT code and UppASD 6.0.2", "known_error": "On oxides and fluorides with a U it was mostly too low, and came within a quarter of the measured ordering temperature for 7 of 9 in our first test but only 1 of 11 in a second, where it gave 0.1 to 2 times the measured one, and it was far too high for a ferromagnetic iodide."}, "notes": ["These values belong to the calculated collinear order, which may well not be the real one, and another order would have others.", "The couplings are from the energies of collinear orders, with the relaxed crystal held. 15 runs were made, in cells of up to 28 atoms. The k-meshes have 12 to 24 points.", "The model leaves out anisotropy, which can hold a collinear order against a small gain.", "The Curie–Weiss temperature is much rougher than an ordering temperature, and can have the wrong sign where couplings compete.", "A coupling's neighbours are the number of such pairs that an atom of its first site has, on average.", "With the same couplings, quantum spins S would have mean-field and Curie–Weiss temperatures (S + 1)/S times as large as these classical ones.", "With a U the couplings and magnons may still be too strong. Classical spins order too low, which can hide that in the temperature.", "The remaining notes are on the crystal's structure and ground state.", "In our tests on five chlorides and bromides, the gap in r²SCAN with a U was up to 1.5 eV too narrow.", "r²SCAN+U+rVV10 can choose the wrong magnetic order, or give one to a crystal that really has none."], "caution": "Some of these results are doubtful; see the notes after them.", "structure": {"cell": {"a": 6.941, "b": 7.545, "c": 10.192, "beta": 111.55}, "sites": [["Cs", "2e", 0.2053, 0.25, 0.4182], ["K", "2e", 0.3012, 0.25, 0.9624], ["Mn", "2e", 0.6956, 0.25, 0.7976], ["Br", "2e", 0.9042, 0.25, 0.6453], ["Br", "2e", 0.8954, 0.25, 0.0571], ["Br", "4f", 0.543, 0.0104, 0.2543]], "relaxed_in": "r²SCAN+U+rVV10 (U = 1.7 eV on Mn)", "starting_structure": "a calculated one from the Alexandria database"}, "values": {"neel_temperature_K": null, "mean_field_temperature_K": null, "curie_weiss_temperature_K": -4.8, "model_keeps_the_order": false, "magnon_bandwidth_meV": null, "mean_spins_with_what_they_induce_μB": {"Mn": 5.0}, "chief_couplings": [{"pair": "Mn–Mn", "distance_Å": 6.03, "neighbours": 2, "spins": "opposed", "J_meV": -0.12}, {"pair": "Mn–Mn", "distance_Å": 6.8, "neighbours": 2, "spins": "opposed", "J_meV": -0.09}, {"pair": "Mn–Mn", "distance_Å": 6.85, "neighbours": 2, "spins": "opposed", "J_meV": -0.15}, {"pair": "Mn–Mn", "distance_Å": 6.94, "neighbours": 2, "spins": "parallel", "J_meV": -0.04}, {"pair": "Mn–Mn", "distance_Å": 7.55, "neighbours": 2, "spins": "parallel", "J_meV": -0.22}, {"pair": "Mn–Mn", "distance_Å": 9.37, "neighbours": 2, "spins": "opposed", "J_meV": -0.01}]}, "ground_state": {"method": "r²SCAN+U+rVV10", "program": "dft", "energy_above_hull_meV_per_atom": 43, "magnetic_order": "antiferromagnetic"}, "notes_on_the_results": {"notes": ["They are fitted to E = −Σ J e·e over pairs of unit vectors, so a positive J favours parallel spins. There are 6 couplings, out to 9.4 Å, which take in those of longer bonds. The fit misses the energies by 0.00 meV per spin, where those energies span 0.88 meV per spin. One of the orders lies 0.14 meV per spin below the calculated order.", "All of one atom's couplings add up to: Mn +0.22 meV. In such a sum each counts as positive where it favours this order. In the model, parallel spins lie 0.73 meV per spin above this order, with the structure held.", "Cooled in UppASD, the model ends in a spiral or canted state, 0.15 meV per spin below this order. That gain is 58.2% of the cooled state's energy. In that state the Mn–Mn pairs at 6.85 Å that are opposed in this order have a mean cosine of −0.14, and the Mn–Mn pairs at 7.55 Å that are parallel in this order have a mean cosine of −0.90.", "In a classical Monte Carlo (UppASD) the cooled state orders at 0.61 K, against 2.0 K in mean field. Since that state isn't the collinear order that was calculated, neither of its temperatures is given as a value."]}, "run_times": {"this_property": ["r²SCAN+U+rVV10 single point, 15 runs (spin-polarised): from 9 s to 29 s (both of those: 28 atoms, 12 k-points) on 16 vCPUs, summing to 3.8 min.", "UppASD, classical Heisenberg Monte Carlo temperature scan with the model's ground state (2 spins and 12 couplings per cell, supercells of some thousands of spins): 20 s on 16 vCPUs (Intel Xeon).", "Together these used 66 vCPU-minutes."]}}